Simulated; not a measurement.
{"formula": "BaSrCuO3", "space_group": "C2/m", "property": "magnetic ordering temperature, exchange couplings and magnons", "method": {"name": "r²SCAN linear response, with a classical Monte Carlo", "program": "The DFT code and UppASD 6.0.2", "known_error": "On insulators it came within a fifth of the measured ordering temperature for 10 of 16 in our first test, but within a quarter for only 3 of 11 in a second, where it gave 0.5 to 5 times the measured one."}, "notes": ["The spins are turned slightly, with all the electrons free to relax, and the energy is mapped on E = −Σ J e·e over pairs of unit vectors, so a positive J favours parallel spins.", "The response is on a k-mesh of 60 points, with 252 empty bands and a smearing of 0.05 eV.", "The response leaves out the U with which the crystal was relaxed.", "The Curie–Weiss temperature is much rougher than an ordering temperature, and can have the wrong sign where couplings compete.", "A coupling's neighbours are the number of such pairs that an atom of its first site has, on average.", "With the same couplings, quantum spins S would have mean-field and Curie–Weiss temperatures (S + 1)/S times as large as these classical ones.", "On Cu, r²SCAN's magnons are probably too high, as Sr₂CuO₂Cl₂'s are by over half.", "The remaining notes are on the crystal's structure and ground state.", "In our tests on ten oxides and oxychlorides of divalent Cu, the gap in r²SCAN with a U missed measured ones by 0.4 eV on average, and was from 1.0 too narrow to 0.4 too wide.", "r²SCAN+U can choose the wrong magnetic order, or give one to a crystal that really has none."], "caution": "Some of these results are doubtful; see the notes after them.", "structure": {"cell": {"a": 13.382, "b": 3.998, "c": 7.332, "beta": 105.71}, "sites": [["Ba", "4i", 0.1455, 0, 0.0753], ["Sr", "4i", 0.1472, 0, 0.5709], ["Cu", "4i", 0.4992, 0, 0.7307], ["O", "4i", 0.0002, 0, 0.2688], ["O", "4i", 0.3468, 0, 0.6606], ["O", "4i", 0.3494, 0, 0.1898]], "relaxed_in": "r²SCAN+U (U = 3 eV on Cu)", "starting_structure": "a calculated one from the Alexandria database"}, "values": {"neel_temperature_K": null, "mean_field_temperature_K": 448, "curie_weiss_temperature_K": -325, "model_keeps_the_order": true, "magnon_bandwidth_meV": 495, "fastest_magnon_speed_km_per_s": 290, "mean_spins_with_what_they_induce_μB": {"Cu": 0.53}, "chief_couplings": [{"pair": "Cu–Cu", "distance_Å": 3.39, "neighbours": 1, "spins": "opposed", "J_meV": -0.46}, {"pair": "Cu–Cu", "distance_Å": 3.94, "neighbours": 1, "spins": "opposed", "J_meV": -0.39}, {"pair": "Cu–Cu", "distance_Å": 4.0, "neighbours": 2, "spins": "opposed", "J_meV": -49.2}, {"pair": "Cu–Cu", "distance_Å": 8.0, "neighbours": 2, "spins": "parallel", "J_meV": 8.4}, {"pair": "Cu–Cu", "distance_Å": 11.99, "neighbours": 2, "spins": "opposed", "J_meV": -1.5}, {"pair": "Cu–Cu", "distance_Å": 11.99, "neighbours": 2, "spins": "half opposed", "J_meV": 0.0}]}, "ground_state": {"method": "r²SCAN+U", "program": "dft", "energy_above_hull_meV_per_atom": 7, "magnetic_order": "antiferromagnetic"}, "notes_on_the_results": {"notes": ["In this calculation it is an insulator.", "All of one atom's couplings add up to: Cu +116 meV. In such a sum each counts as positive where it favours this order. The model fades them out between 7 and 14 Å, and each sum is of the faded ones, though the chief couplings are given whole. In the model, parallel spins lie 100 meV per spin above this order, with the structure held.", "This order isn't quite stable in the model, but cooling it in UppASD finds nothing that is lower by a thousandth of its energy.", "In a classical Monte Carlo (UppASD) it orders at 44 K, against 448 K in mean field. Its couplings of over a twentieth of the strongest join the spins only into chains. The Monte Carlo's figure then rests on what little holds the order together, and on the shape of the sample that was simulated, so it isn't given as a value. Whether and where the real crystal orders would also depend on quantum fluctuations and on the anisotropy, which is left out.", "The magnons are from linear spin-wave theory without anisotropy. The long waves' speed in the slowest direction couldn't be settled."]}, "run_times": {"this_property": ["r²SCAN single point (24 atoms, 45 k-points, spin-polarised, light settings): 26 s on 16 vCPUs (AMD EPYC).", "r²SCAN single point with exchange couplings (24 atoms, 60 k-points, spin-polarised): 8.4 min on 16 vCPUs (AMD EPYC).", "UppASD, classical Heisenberg Monte Carlo temperature scan with the model's ground state and spin waves (4 spins and 244 couplings per cell, supercells of some thousands of spins): 13 s on 16 vCPUs (Intel Xeon).", "Together these used 2.4 vCPU-hours."]}}